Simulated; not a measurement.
{"formula": "MgAs2", "space_group": "I4_122", "property": "point defect", "of": {"defect": "Sn on As's site"}, "method": {"name": "r²SCAN supercell at one k-point, searched from several starting structures in PBEsol, corrected for its size, and set against HSE06's band edges", "program": "VASP 6.6.1, with our DFT code for the band edges and the permittivity, and pydefect 0.10.1 for the correction", "known_error": "Twenty-four acceptors' levels were 0.26 eV from measured ones on average, and mostly too deep; formation energies were 0.5 eV off for Schottky and Frenkel pairs, nearly all in halides, and a like calculation of neutral oxygen vacancies was 0.8 eV off."}, "notes": ["Charges from +3 to −1 were calculated, in a supercell of 48 atoms whose images lie 11.2 Å apart. There, at one mean-value k-point, away from Γ, VASP relaxed 17 defect structures with PBEsol, and then, with r²SCAN, the best at each charge that the defect held. A relaxation stops, often at its first step in the second functional, once it is predicted to gain under 4 meV more in the first or 8 meV in the second, and that gain is counted. One that runs out of steps may have up to 50 meV left. The size correction (after Kumagai and Oba) uses a static permittivity of 12.4 to 14.0 by axis.", "The remaining notes are on the crystal's structure and ground state.", "The gap in r²SCAN is typically 20 to 30% too narrow, by our tests."], "caution": "Some of these results are doubtful; see the notes after them.", "structure": {"cell": {"a": 7.945, "c": 4.602}, "sites": [["Mg", "4a", 0, 0, 0], ["As", "8f", 0.4432, 0.25, 0.125]], "relaxed_in": "r²SCAN", "starting_structure": "a calculated one from the Alexandria database"}, "values": {"host_band_gap_eV": 1.49, "stable_charges": [3, 1, 0, -1], "transition_levels": [{"charges": "+3/+1", "above_valence_band_eV": 0.17, "below_conduction_band_eV": 1.32}, {"charges": "+1/0", "above_valence_band_eV": 0.42, "below_conduction_band_eV": 1.06}, {"charges": "0/-1", "above_valence_band_eV": 0.75, "below_conduction_band_eV": 0.73}], "formation_energy_with_fermi_level_at_valence_band_top_eV": {"+3": 0.87, "+2": 1.56, "+1": 1.21, "0": 1.64, "-1": 2.39}, "formation_energy_with_fermi_level_in_mid_gap_eV": 1.64, "growth_for_these_energies": {"favours_the_defect": "most", "chemical_potentials_from_elements_at_0_K_eV": {"Sn": -0.25, "As": -0.06}, "in_equilibrium_with": ["the phases into which the crystal would decompose, in its place", "solid Mg₃As₂ from the Materials Project", "solid MgAs₄ from the Materials Project", "solid MgSnAs₂ from the Materials Project"]}, "unpaired_electrons": {"+3": 0, "+1": 0, "0": 1, "-1": 0}, "capture_of_a_carrier": {"charge_before": -1, "captures": "hole", "zero_phonon_line_eV": 0.75, "relaxation_energy_eV": 0.21, "mean_phonon_energy_meV": 23, "huang_rhys_factor": 9.1, "classical_barrier_to_nonradiative_capture_eV": 0.35, "emission_peak_if_radiative_eV": 0.54, "emission_width_at_300_K_eV": 0.25}}, "ground_state": {"method": "r²SCAN", "program": "our DFT code", "energy_above_hull_meV_per_atom": 46, "magnetic_order": "none"}, "notes_on_the_results": {"notes": ["Aligned by the mean electrostatic potential, HSE06's valence-band top lies 0.24 eV below r²SCAN's, and its conduction-band bottom 0.08 eV above r²SCAN's, whose gap is 1.17 eV with the supercell's settings. Unless it is said below, a deep level stays put while those edges move, so its depth changes by that edge's shift.", "The level (+3/+1) takes more than one electron at once (negative U), and there the charge +2 lies 0.52 eV higher.", "At a charge of −1, it has 2 As at 2.70 Å and 2 Mg at 2.79 Å, where As had 2 As at 2.46 Å and 2 Mg at 2.67 Å. At a charge of 0, with one unpaired electron and 54% of the atoms' spin on one Sn, it has 2 As at 2.68 Å and 2 Mg at 2.93 to 2.97 Å, where As had 2 As at 2.46 Å and 2 Mg at 2.67 Å. At a charge of +1, it has 2 As at 2.65 Å and 1 Mg at 2.91 Å, where As had 2 As at 2.46 Å and 2 Mg at 2.67 Å (of which 1 Mg is now 3.78 Å away), and lies 0.7 Å off the site, and one Mg atom has moved 0.9 Å away from the defect's site. At a charge of +3, it has 6 As at 2.76 to 3.32 Å and 1 Mg at 3.28 Å, where As had 2 As at 2.46 Å and 2 Mg at 2.67 Å (of which 1 Mg is now 5.00 Å away and 1 As is now 3.50 Å away), and lies 2.3 Å off the site, and one Mg atom has moved 2.5 Å away from the defect's site.", "These energies put the crystal 46 meV per atom above its competing phases of other formulas, so it is taken as level with them, which narrows the chemical potentials' range or fixes them.", "At a charge of −1 the defect can capture a hole from the valence-band top, which frees 0.75 eV. The atoms then move, by 2.6 amu^½ Å in mass-weighted distance, and give 0.21 eV to phonons, so the emission peaks at 0.54 eV. Of that relaxation, 0.05 eV is the correction for the cell's size, mostly for the ions' polarisation beyond it. The motion and its forces are only those within the cell. By the forces that set off that motion, the phonons' mean energy is 23 meV, and so the Huang–Rhys factor is 9.1. That makes the band 0.16 eV wide at half its height in the cold, and 0.25 eV at 300 K. The two states' parabolas cross 0.35 eV up, which is the classical barrier to capture without light. Any error in HSE06's gap passes into these energies. Stiff modes rule the phonons' mean energy, so the Huang–Rhys factor is a lower bound. In our tests in GaN, this method's emission peaks were 0.15 to 0.9 eV too low.", "That near the valence-band top, and at so high a charge, (+3/+1) may not lie in the gap at all, given the error of the correction for the cell's size.", "The level (+3/+1) lies inside r²SCAN's own valence band, and would leave the gap if it moved with that edge to HSE06's. At a charge of +3 it has moved so far that it is really an interstitial beside a vacancy. Only the nearest neighbours are listed, so longer bonds may be left out.", "The remaining notes are on the crystal's structure and ground state.", "Only estimates put some other structures of this formula higher, so one may still be lower. They rest on stored DFT results in our DFT code's r²SCAN+rVV10, shifted by a fit to the scale of our DFT code's r²SCAN. Only the shift depends on structures that a learned potential relaxed."]}, "run_times": {"this_property": ["Our DFT code, r²SCAN single point (6 atoms, 81 k-points): 4 s on 4 vCPUs (AMD EPYC 9R45).", "Our DFT code, HSE06 single point with band energies (6 atoms, 6×6×6 k-mesh, bands at 2 k-points): 69 s on 16 vCPUs (Intel Xeon).", "Our DFT code, r²SCAN single point with band energies (6 atoms, 192 k-points, bands at 4 k-points): 9 s on 4 vCPUs (Intel Xeon 6975P-C).", "Our DFT code, r²SCAN DFPT Γ-point phonons, permittivity and Born charges with their ground state (6 atoms, 160 k-points, 640-point k-mesh for the density and further k-points of its own for the field's response): 35 s on 16 vCPUs (AMD EPYC).", "pydefect, finite-size charge corrections, 19 runs: 2 to 3 s each on 4 vCPUs (AMD EPYC), summing to 43 s.", "Its runs, timed or not, include those on the perfect crystal, and any on an element, but not those behind its hull of competing phases."]}}